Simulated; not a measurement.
{"formula": "Hf2VB2", "space_group": "P4/mbm", "property": "a calculation that gave no result", "of": {"calculation": "magnetocrystalline anisotropy", "settings": {"functional": "r2SCAN", "self-consistent": false}}, "method": {"name": "magnetocrystalline anisotropy, for the crystal as relaxed in r²SCAN", "program": "dft"}, "notes": ["The remaining notes are on the crystal's structure and ground state.", "r²SCAN can give a metal moments that are too large, or that the real one lacks, and can choose the wrong order."], "caution": "The crystal's structure or ground state is in some doubt; see the notes after the results.", "structure": {"cell": {"a": 6.222, "c": 3.417}, "sites": [["Hf", "4g", 0.1808, 0.6808, 0], ["V", "2b", 0, 0, 0.5], ["B", "4h", 0.3954, 0.8954, 0.5]], "relaxed_in": "r²SCAN", "starting_structure": "a calculated one from the Alexandria database"}, "ground_state": {"method": "r²SCAN", "program": "dft", "energy_above_hull_meV_per_atom": 15, "magnetic_order": "antiferromagnetic"}, "notes_on_the_results": {"notes": ["The anisotropy is not settled, since the spins' response to spin–orbit coupling comes out unstable. An unstable response may be the method's fault, or the calculated collinear order may be no minimum.", "The remaining notes are on the crystal's structure and ground state.", "A non-collinear magnetic order, of which none was calculated, is likely to be lower."]}, "run_times": {"this_calculation": ["r²SCAN single point with force-theorem magnetic anisotropy, stopped by an error, 3 runs (20 atoms, 216 k-points, spin-polarised): 56 s to 3.0 min each on 16 vCPUs, summing to 5.3 min."]}}